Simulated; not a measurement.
{"material": "amorphous La₅₀Zr₄₀Hf₁₀ oxide", "nominal_atomic_percent": {"Hf": 3.64, "La": 18.18, "O": 63.64, "Zr": 14.55}, "how_its_cells_were_made": "The learned potential PET-MAD-S 1.6 cooled 6 melts of about 99 atoms (starting temperature 4100 to 4500 K) at 91 to 290 K/ps, with its pressure corrected to DFT's, to 45% of their starting temperature, and then to 300 K in a few ps. VASP, in r²SCAN+rVV10 without spin, then relaxed each glass's atoms and volume at 0 K. Springs kept the hot anions from pairing. So fast a quench leaves more disorder than a real glass has, and the composition may really crystallise or unmix.", "cell": "Number 1 of 6. One cell's values scatter about the glass's.", "atoms_in_the_cell": {"Hf": 4, "La": 18, "O": 63, "Zr": 14}, "structure": {"method": "A learned potential's quench, last relaxed in r²SCAN+rVV10 by our DFT code.", "cubic_cell_side_angstrom": 11.379, "positions_angstrom": {"Hf": [[8.08, 10.8, 2.47], [9.31, 6.25, 8.48], [5.86, 6.55, 8.67], [10.77, 10.72, 4.31]], "La": [[0.19, 9.22, 9.8], [8.95, 8.1, 5.41], [3.7, 9.06, 8.54], [5.49, 10.0, 5.46], [7.75, 6.91, 0.24], [0.04, 2.9, 9.82], [1.95, 9.53, 2.08], [1.57, 8.56, 5.64], [6.34, 5.73, 5.47], [11.24, 3.35, 5.57], [5.32, 4.51, 2.14], [7.78, 1.99, 11.31], [3.03, 6.67, 0.16], [7.85, 1.74, 4.75], [1.78, 0.43, 6.77], [5.47, 9.84, 0.04], [3.9, 3.75, 9.29], [11.31, 6.46, 3.13]], "O": [[8.58, 8.04, 7.76], [10.13, 2.16, 0.3], [6.57, 0.0, 3.77], [5.77, 10.29, 7.76], [5.63, 7.52, 7.03], [7.54, 5.74, 9.57], [0.97, 4.5, 0.34], [7.12, 6.29, 2.47], [1.77, 10.9, 8.98], [6.76, 8.16, 4.6], [8.04, 11.06, 6.95], [10.52, 1.35, 4.44], [3.97, 4.39, 0.1], [4.33, 11.31, 9.84], [0.76, 7.47, 1.08], [1.18, 1.99, 2.13], [9.62, 10.56, 9.07], [7.1, 3.87, 3.99], [2.82, 4.86, 2.48], [1.77, 4.27, 8.49], [2.17, 7.46, 3.65], [4.76, 6.47, 3.73], [5.22, 7.33, 0.88], [4.42, 4.28, 5.01], [2.17, 2.5, 5.71], [5.72, 4.71, 7.74], [4.38, 0.88, 4.68], [7.02, 11.23, 9.89], [8.3, 5.11, 7.1], [3.5, 11.2, 1.2], [6.47, 8.36, 9.72], [3.17, 9.01, 10.91], [10.33, 4.91, 9.66], [10.92, 8.54, 4.3], [1.39, 10.54, 4.12], [2.67, 6.47, 6.34], [8.42, 1.47, 2.38], [2.3, 2.17, 10.74], [8.86, 2.17, 9.07], [0.05, 1.79, 7.68], [10.98, 6.35, 7.27], [1.18, 6.8, 9.95], [8.76, 10.24, 4.3], [4.24, 2.39, 2.13], [0.97, 5.09, 4.64], [7.42, 4.06, 1.07], [9.15, 6.09, 4.24], [1.54, 8.36, 7.98], [10.24, 11.01, 2.3], [3.87, 1.7, 7.74], [4.63, 9.61, 2.97], [6.19, 2.57, 9.46], [9.78, 7.45, 10.25], [3.33, 9.93, 6.38], [10.95, 10.73, 6.4], [9.7, 5.91, 1.34], [0.93, 10.57, 0.2], [6.36, 0.28, 1.27], [10.18, 3.63, 3.18], [3.97, 6.44, 9.29], [7.38, 9.07, 1.61], [6.29, 2.13, 6.73], [9.0, 2.48, 6.57]], "Zr": [[2.49, 0.15, 10.78], [9.7, 0.67, 7.65], [5.83, 7.91, 2.79], [1.46, 6.19, 8.0], [4.81, 0.52, 2.62], [5.62, 0.8, 8.56], [8.53, 4.73, 2.75], [10.56, 1.79, 2.21], [4.16, 2.47, 5.82], [11.11, 6.06, 11.22], [2.4, 3.27, 1.26], [7.72, 9.77, 8.58], [2.91, 5.67, 4.42], [7.55, 3.35, 7.9]]}}, "density": {"method": "The volume that VASP's r²SCAN+rVV10 gave after the learned potential's quench.", "known_error": "It was 4% from the measured density (root mean square) in 45 oxide glasses and dense films.", "g_per_cm3": 6.2}, "thermal_conductivity": {"method": "Calculated by the harmonic theory of Allen and Feldman, in r²SCAN+rVV10 without spin, by our plane-wave PAW DFT code. That relaxed the cell's atoms again at its volume, to 0.003 eV/Å, and found its force constants by perturbation theory, at 500 eV and Γ. They were interpolated to 4×4×4 wavevectors, with the long-ranged forces of the Born charges. A mode's diffusivity sums its couplings to the others by the heat flux, and we gave that sum's delta function a Gaussian's standard deviation of 0.97 meV, which is four spacings of the lower half of the modes. The modes have Bose–Einstein statistics, and the structure is frozen at every temperature. Anharmonicity, the long free paths of sound waves, any electrons' heat and a film's interfaces are left out.", "known_error": "It usually reads low, and it failed its check on films. For about 55 bulk oxide glasses at room temperature, it gave a median 0.8 of the measured value, and 0.65 to 1.1 for eight in ten. About a quarter of those were measured as diffusivities, which we multiplied by our own heat capacities. For 19 oxide and nitride films the median was 0.8 too, but that range was 0.5 to 1.6, and it predicted the changes between one laboratory's films no better than assuming none. In–Zn and In–Ga–Zn oxides read 0.45 to 0.75, and no oxide of Hf or Zr could be checked. Other temperatures are nearly unchecked, and the cold values can be much lower still, as Si₃N₄'s was at 100 K.", "at_300_k_w_per_m_k": 0.784, "along_x_y_and_z_at_300_k_w_per_m_k": [0.814, 0.784, 0.752], "by_temperature_w_per_m_k": {"100 K": 0.42, "150 K": 0.569, "200 K": 0.67, "250 K": 0.738, "300 K": 0.784, "400 K": 0.838, "500 K": 0.867, "600 K": 0.884}}, "dielectric_response": {"method": "Perturbation theory in r²SCAN+rVV10 by our DFT code, on a shifted 2×2×2 mesh, with the ions' part from the harmonic modes at Γ. One soft mode can dominate that part in a cell.", "known_error": "These weren't themselves checked against measurements. In 356 oxide cells both constants were a median 2% above those of a method in VASP, whose static constant erred by about 25% against measured oxides. That one was 1.6 to 1.8 times too high for five of nine films with much La or Zr, and only 0.4 to 0.6 of the four highest measured constants, those of Nb₂O₅, SrTa₂O₆, LaLuO₃ and a bismuth borate.", "electronic_dielectric_constant": 4.34, "static_dielectric_constant": 23.4, "mean_born_charges_e": {"Hf": 4.68, "La": 4.19, "O": -2.62, "Zr": 5.06}}, "notes_on_the_results": {"remarks": ["1 of the 6 melts showed Bragg peaks at first, and ended amorphous only when cooled again, faster."]}, "run_times": ["r²SCAN+rVV10 relaxation, perturbation theory with a field and Allen–Feldman sums in our DFT code (99 atoms): 821 s on 16 vCPUs (AMD EPYC)."]}